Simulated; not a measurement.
{"formula": "Zn2Ga2O5", "space_group": "R3m", "property": "Seebeck coefficient against doping and temperature", "of": {"carriers": "electrons"}, "method": {"name": "Boltzmann equation at a constant relaxation time, on HSE06's bands with spin–orbit coupling, as our own script fitted them to its levels and r²SCAN's", "program": "The DFT code and BoltzTraP2 26.3.1", "known_error": "In our only tests with gaps over 1 eV in r²SCAN, on three oxides and TiCoSb, whose gaps reach 2.2 eV, it fell short of all 14 measured coefficients, typically by a third. Our checks add no k-points between the lines that a note describes, so a value can occasionally be off by several times what they show, above all where many bands cross near an edge, as in a supercell."}, "notes": ["Each mass is that of one parabolic band with as many electrons and the same conductivity or Seebeck coefficient.", "The values without an axis are for grains of all orientations side by side.", "While one sign of carrier conducts, the coefficient depends on how the relaxation time changes with energy, and not on its length. The second set of values has scattering in proportion to the density of states, which in doped crystals missed measurements by more, nearly always falling short, and sometimes had the wrong sign.", "The highest power factor is sought among the dopings of 10¹⁷ to 10²¹ per cm³ that give the coefficient the carriers' own sign, and leave the Fermi level within 0.5 eV of the gap.", "Doping only moves the Fermi level in the static crystal's bands, which is crude at 10²¹ per cm³. Phonon drag and polarons are left out, and whether the crystal can be so doped or so heated isn't calculated.", "The remaining notes are on the crystal's structure and ground state.", "The gap of an oxide of Zn, Cd, In or tetravalent Sn in r²SCAN is often half the real one."], "caution": "Some of these results are doubtful; see the notes after them.", "structure": {"cell": {"a": 3.176, "c": 33.635}, "sites": [["Zn", "3a", 0, 0, 0], ["Zn", "3a", 0, 0, 0.1598], ["Ga", "3a", 0, 0, 0.4133], ["Ga", "3a", 0, 0, 0.5798], ["O", "3a", 0, 0, 0.08], ["O", "3a", 0, 0, 0.2183], ["O", "3a", 0, 0, 0.3538], ["O", "3a", 0, 0, 0.4728], ["O", "3a", 0, 0, 0.9415]], "relaxed_in": "r²SCAN", "starting_structure": "a calculated one from the Alexandria database"}, "values": {"net_doping_per_cm3": [1e+18, 1e+19, 1e+20, 1e+21], "seebeck_coefficient_microvolt_per_K": {"300 K": [-321, -142, -38, null], "600 K": [-411, -220, -74, null], "900 K": [-464, -270, -105, null]}, "seebeck_coefficient_with_scattering_by_density_of_states_microvolt_per_K": {"300 K": [-276, -105, -21, null], "600 K": [-362, -175, -43, null], "900 K": [-413, -221, -65, null]}, "seebeck_coefficient_by_axis_microvolt_per_K": {"a": {"300 K": [-321, -142, -38, null], "600 K": [-411, -220, -75, null], "900 K": [-466, -272, -107, null]}, "c": {"300 K": [-320, -141, -37, null], "600 K": [-410, -219, -71, null], "900 K": [-462, -268, -100, null]}}, "conductivity_over_relaxation_time_1e18_per_ohm_m_s": {"300 K": [0.11, 1.0, 9.4, null], "600 K": [0.1, 1.0, 9.3, null], "900 K": [0.099, 0.98, 9.1, null]}, "conductivity_over_relaxation_time_by_axis_1e18_per_ohm_m_s": {"a": {"300 K": [0.11, 1.1, 9.7, null], "600 K": [0.1, 1.0, 9.6, null], "900 K": [0.1, 1.0, 9.4, null]}, "c": {"300 K": [0.1, 1.0, 8.8, null], "600 K": [0.098, 0.96, 8.7, null], "900 K": [0.094, 0.93, 8.4, null]}}, "fermi_level_above_the_conduction_band_bottom_eV": {"300 K": [-0.03, 0.05, 0.28, null], "600 K": [-0.12, 0.02, 0.27, null], "900 K": [-0.22, -0.03, 0.26, null]}, "conductivity_mass_in_electron_masses": {"300 K": [0.27, 0.27, 0.3, null], "600 K": [0.28, 0.28, 0.3, null], "900 K": [0.29, 0.29, 0.31, null]}, "seebeck_mass_in_electron_masses": {"300 K": [0.26, 0.26, 0.27, null], "600 K": [0.26, 0.26, 0.27, null], "900 K": [0.27, 0.27, 0.27, null]}, "highest_power_factor_over_relaxation_time_1e10_W_per_m_K2_s": {"300 K": 2.1, "600 K": 5.8, "900 K": 10}, "doping_at_that_power_factor_per_cm3": {"300 K": 1e+19, "600 K": 3e+19, "900 K": 6e+19}, "seebeck_coefficient_at_that_power_factor_microvolt_per_K": {"300 K": -131, "600 K": -131, "900 K": -135}, "gap_of_these_bands_eV": 2.99}, "ground_state": {"method": "r²SCAN", "program": "dft", "energy_above_hull_meV_per_atom": 89, "magnetic_order": "none"}, "notes_on_the_results": {"notes": ["The bands are r²SCAN's, corrected by a fit to HSE06's own levels at 51 k-points. Near the edges the fit misses a point that is left out of it by about 2 meV, on average.", "The bands have a gap of 2.99 eV, against a gap of 1.71 eV in r²SCAN with spin–orbit coupling.", "Within 0.3 eV of their bottom, the conduction bands have minima at Γ (one valley).", "The sums count the calculated bands' states within 1.2 eV of the band edges, with BoltzTraP2's limit on the Fermi function's argument (fd._FD_XMAX) set to 60. For the second set, our script finds the mean squared velocity at each energy in bins of 0.005 meV, on up to eight randomly shifted k-meshes.", "BoltzTraP2 interpolated the bands from 275 k-points that symmetry leaves distinct, and misses further points near the edges by about 1 meV. The crystal's lattice planes lie up to 11.2 Å apart, so each k-point near a band edge was put on a line of 12 across the zone, at right angles to those planes. As a check, the sums were repeated with lines of half as many, and with a Fourier series that is smoother from one line to the next, each time with other random shifts. That changes the given tables of Seebeck coefficients and conductivities by 1% or less, with a coefficient's size taken as at least 86 μV/K and at most 500.", "A null Seebeck coefficient at one doping is where the Fermi level would lie over 0.5 eV beyond the gap, which wasn't calculated."]}, "run_times": {"this_property": ["r²SCAN+SOC single point with band energies, 2 runs (9 atoms, 98 k-points): 10 s (bands at 49 k-points) and 10 s (bands at 36 k-points) on 16 vCPUs (AMD EPYC).", "r²SCAN+SOC single point with band energies, 2 runs (9 atoms, 98 k-points): 13 s (bands at 8 k-points) and 17 s (bands at 22 k-points) on 4 vCPUs (AMD EPYC).", "Gaussian-process model of a hybrid's correction to the bands, 3 runs: 1 to 2 s each on 4 vCPUs (Intel Xeon), summing to 4 s.", "HSE06+SOC single point with band energies, 2 runs (9 atoms, 49 k-points, light settings): 67 s (bands at 19 k-points) and 75 s (bands at 24 k-points) on 16 vCPUs (AMD EPYC).", "r²SCAN+SOC single point with band energies, 2 runs (9 atoms, 98 k-points, bands at 97 k-points): 15 s each on 16 vCPUs (Intel Xeon).", "BoltzTraP2, band interpolation and Boltzmann transport, 3 runs (9 atoms, 16 bands): from 20 s (275 irreducible k-points) to 26 s (172 irreducible k-points) on 4 vCPUs (AMD EPYC), summing to 70 s.", "BoltzTraP2, band interpolation and search for valleys (9 atoms, 16 bands, 87 irreducible k-points): 8 s on 4 vCPUs (AMD EPYC).", "Together these used 59 vCPU-minutes."]}}